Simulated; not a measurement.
{"formula": "La2Pt3Zn", "space_group": "Fmmm", "property": "optical response and colour of a metal", "method": {"name": "r²SCAN", "program": "dft", "known_error": "In our tests on 21 metals, its reflectance near 633 nm missed the measured one by 4 percentage points in the median, but by 19 to 28 in copper, TiN and AuAl₂, and in an earlier test by 38 in VN."}, "notes": ["The spectrum is that of independent particles, without local fields or spin–orbit coupling. The free electrons' damping isn't calculated, but taken as 0.1 eV. The transitions between bands are smeared by 0.1 eV, and their lifetimes, which would smooth peaks and dips, are left out.", "A reflectance is a flat surface's at normal incidence, and the colour is that of its mirror reflection in daylight. They and ε are means over polarisations. The film is free-standing and has that mean ε, and the sunlight is AM1.5G. The sphere is far smaller than the wavelength, and a value for a range is a mean over photon energy. The dip is the lowest clear local minimum from 390 to 750 nm, and its place is only rough.", "r²SCAN misplaces the f levels of La, so the transitions from or to them are unreliable.", "The lowest plasmon is taken as the first energy at which ε₁ rises through zero with an ε₂ under 2, or under 5 if that zero is sharp. The strongest peak of energy loss can lie far higher. Over 8 eV ε₁ often grazes zero, so the plasmon can be many eV wide, and another zero could have counted. Its energy hasn't been tested against measurement."], "structure": {"cell": {"a": 7.826, "b": 9.297, "c": 14.91}, "sites": [["La", "8f", 0.25, 0.25, 0.25], ["La", "8g", 0.2485, 0, 0], ["Pt", "8i", 0, 0, 0.1616], ["Pt", "16m", 0, 0.2339, 0.4093], ["Zn", "8i", 0, 0, 0.3291]], "relaxed_in": "r²SCAN", "starting_structure": "a calculated one from the Alexandria database"}, "values": {"unscreened_plasma_energy_of_free_electrons_eV": 3.46, "least_unscreened_plasma_energy_over_polarisations_eV": 3.18, "polarisation_of_plasmon_and_onset": "along b", "lowest_plasmon_eV": 11.37, "interband_onset_eV": null, "reflectance_percent": {"450 nm": 48, "550 nm": 46, "633 nm": 44, "650 nm": 44}, "permittivity_at_633_nm": {"ε1": 4.7, "ε2": 14}, "dip_in_reflectance": {"wavelength_nm": 670, "reflectance_percent": 43}, "interband_ε2": {"0.5 eV": 60, "0.75 eV": 32, "1 eV": 23, "1.25 eV": 18, "1.5 eV": 16, "2 eV": 14, "3 eV": 16, "5 eV": 6.8}, "colour_CIELAB": {"L*": 73, "a*": 1, "b*": -2, "C*": 3}, "sunlight_absorbed_by_an_opaque_piece_percent": 47, "daylight_through_a_10_nm_film_percent": 30, "width_of_hyperbolic_range_eV": 0.0, "absorption_of_a_small_sphere_in_water_um2_per_um3": {"400 to 700 nm": 14, "700 to 1350 nm": 7.6}, "mean_interband_ε2_from_800_to_2500_nm": 26}, "ground_state": {"method": "r²SCAN", "program": "dft", "energy_above_hull_meV_per_atom": 53, "magnetic_order": "none"}, "notes_on_the_results": {"notes": ["The free electrons' plasma energy is 3.46 eV (3.2 along a, 3.9 along b and 3.2 along c). The plasmon is given for light polarised along b, where the crystal conducts best. That polarisation's ε₁ first rises through zero at 1.79 eV, but with an ε₂ of 13 that is too damped to count as a plasmon. The lowest zero that is sharp, or has little loss, is the plasmon at 11.37 eV.", "Up to 8 eV, the mean ε₂ of the transitions between bands has a local peak of 17 at 2.8 eV. For light polarised along b, the ε₂ of the transitions between bands is already over 1 at 0.3 eV, the lowest energy that is looked at, so no onset is given. A clear window, in which it stays under 1 just above the plasmon, is looked for only where the plasmon lies under 5 eV.", "At 633 nm, by axis, ε is 9.2 + 10i along a, 1.3 + 15i along b and 3.6 + 18i along c. Depending on the polarisation, it reflects 37% along a, 47% along b and 49% along c, a contrast of 13 points by the unrounded values.", "The absorption of a small sphere of it in water has no strong, clear peak between 0.5 and 5 eV, but rises to 76 μm² per μm³ by 5 eV. The sphere's plasmon needs ε₁ near −3.5 and a small ε₂.", "From 2.85 eV to 3.86 eV, ε₁ is negative for one polarisation and positive for another, and that is the widest of several such stretches. But to count as hyperbolic it has to be larger in size than ε₂ in both, and no such range is 0.05 eV wide. Within that stretch it comes nearest at 3.43 eV, where ε is 2.3 + 13i along a, −1.5 + 12i along b and −2.5 + 14i along c."]}, "run_times": {"this_property": ["r²SCAN single point with independent-particle optics (12 atoms, 245 k-points, 245 bands, k·p interpolation between the k-points): 9.1 min on 4 vCPUs (AMD EPYC)."]}}